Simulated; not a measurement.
{"formula": "In2O3", "space_group": "Ia-3", "property": "phonon spectrum", "method": {"name": "harmonic phonons by finite displacements in r²SCAN", "program": "The DFT code for the forces and phonopy 4.13 for the interpolation, with our own scripts for the force constants and sums", "known_error": "In our tests of r²SCAN on insulators without moments, the highest optical frequency at Γ, without any longitudinal shift, was typically 1.3% from the measured one (91 crystals) and the entropy at 298 K 1.2% (62), with nine in ten within about 6 and 4%, but one soft polar mode was 30% too low."}, "notes": ["The force constants are from frozen waves at 3 distinct wavevectors, on a superlattice that is at least 17 Å across.", "The LO–TO splitting is from Born charges and ε∞ found by perturbation theory with r²SCAN.", "The sums over the modes are given whether or not the crystal survives to each temperature, and leave out anharmonicity and thermal expansion.", "An instability between the calculated wavevectors could be missed, as could a weak one to a uniform strain.", "The Debye temperature is that of a Debye spectrum with the same mean frequency, and can lie far from the usual one, which rests on the sound waves.", "The dispersion's lines are in the reciprocal axes of the conventional cell, and run from Γ up to the wave that doubles the primitive cell. A point with * is interpolated, which is least sure for the lowest branches, and can make a real mode imaginary. At ζ = 0 the longitudinal modes have their shift for that direction. Only the lowest and the highest modes are listed, and … stands for the rest.", "The remaining notes are on the crystal's structure and ground state.", "The gap of an oxide of Zn, Cd, In or tetravalent Sn in r²SCAN is often half the real one."], "values": {"has_imaginary_modes": false, "highest_frequency_cm-1": 623, "optical_frequencies_at_gamma_cm-1": [98, 102, 102, 102, 109, 109, 109, 116, 116, 118, 118, 118, 124, 124, 124, 133, 149, 149, 149, 153, 153, 153, 154, 154, 154, 169, 169, 171, 171, 171, 197, 205, 205, 205, 209, 209, 211, 211, 211, 214, 214, 214, 260, 260, 260, 304, 304, 304, 304, 305, 305, 305, 311, 311, 314, 314, 314, 326, 326, 326, 358, 358, 358, 361, 361, 361, 371, 379, 379, 379, 384, 384, 384, 392, 392, 398, 398, 403, 403, 403, 433, 433, 445, 445, 445, 450, 460, 460, 460, 461, 461, 461, 489, 508, 508, 508, 525, 525, 525, 536, 536, 536, 552, 552, 552, 554, 584, 584, 586, 586, 586, 594, 605, 605, 620, 620, 620], "frequencies_at_zone_boundary_cm-1": {"N": [65, 65, 71, 71, 89, 89, 106, 106, 107, 107, 111, 111, 117, 117, 122, 122, 132, 132, 137, 137, 138, 138, 140, 140, 146, 146, 152, 152, 165, 165, 168, 168, 186, 186, 198, 198, 201, 201, 221, 221, 230, 230, 237, 237, 241, 241, 245, 245, 290, 290, 299, 299, 304, 304, 311, 311, 327, 327, 330, 330, 338, 338, 348, 348, 350, 350, 355, 355, 367, 367, 376, 376, 380, 380, 387, 387, 394, 394, 404, 404, 410, 410, 418, 418, 428, 428, 435, 435, 449, 449, 469, 469, 479, 479, 489, 489, 512, 512, 517, 517, 534, 534, 541, 541, 550, 550, 558, 558, 575, 575, 585, 585, 592, 592, 597, 597, 620, 620, 621, 621], "H": [86, 86, 88, 88, 88, 89, 97, 97, 99, 99, 99, 101, 101, 101, 107, 118, 118, 118, 124, 124, 145, 154, 154, 154, 157, 157, 157, 166, 174, 174, 174, 178, 178, 178, 204, 204, 204, 207, 207, 207, 225, 225, 228, 228, 248, 248, 248, 253, 302, 302, 302, 304, 304, 304, 315, 318, 318, 318, 319, 319, 351, 351, 351, 352, 352, 352, 352, 352, 358, 378, 378, 378, 378, 384, 384, 384, 386, 386, 386, 394, 394, 394, 404, 404, 404, 431, 431, 431, 438, 450, 475, 475, 475, 481, 481, 503, 508, 508, 508, 544, 544, 544, 546, 546, 546, 546, 546, 577, 577, 577, 584, 584, 584, 601, 603, 603, 603, 622, 622, 622]}, "dispersion_cm-1": {"(ζ, 0, 0)": {"ζ = 0": [0, 0, 0, 98, 102, 102, 102, 109, 109, 109, 116, 116, 118, 118, 118, 125, 125, 125, 133, 149, 149, 149, 153, 153, 153, 154, 154, 154, 169, 169, 171, 171, 172, "…", 586, 586, 594, 605, 605, 614, 620, 620, 620], "ζ = 1/2*": [48, 48, 93, 94, 97, 97, 99, 99, 102, 106, 108, 109, 114, 116, 116, "…", 604, 615, 620, 620, 623], "ζ = 1": [86, 86, 88, 88, 88, 89, 97, 97, 99, 99, 99, 101, 101, 101, 107, 118, 118, 118, 124, 124, 145, 154, 154, 154, 157, 157, 157, 166, 174, 174, 174, 178, 178, 178, "…", 577, 577, 577, 584, 584, 584, 601, 603, 603, 603, 622, 622, 622]}, "(ζ, ζ, 0)": {"ζ = 0": [0, 0, 0, 98, 102, 102, 102, 109, 109, 109, 116, 116, 118, 118, 118, 125, 125, 125, 133, 149, 149, 149, 153, 153, 153, 154, 154, 154, 169, 169, 171, 171, 172, "…", 586, 586, 594, 605, 605, 614, 620, 620, 620], "ζ = 1/4*": [35, 35, 68, 89, 96, 97, 102, 104, 107, 107, 114, 114, 118, 119, 120, "…", 602, 616, 620, 620, 621], "ζ = 1/2": [65, 65, 71, 71, 89, 89, 106, 106, 107, 107, 111, 111, 117, 117, 122, 122, 132, 132, 137, 137, 138, 138, 140, 140, 146, 146, 152, 152, 165, 165, "…", 585, 585, 592, 592, 597, 597, 619, 619, 621, 621]}, "(ζ, ζ, ζ)": {"ζ = 0": [0, 0, 0, 98, 102, 102, 102, 109, 109, 109, 116, 116, 118, 118, 118, 125, 125, 125, 133, 149, 149, 149, 153, 153, 153, 154, 154, 154, 169, 169, 171, 171, 172, "…", 586, 586, 594, 605, 605, 614, 620, 620, 620], "ζ = 1/2*": [74, 74, 74, 74, 75, 75, 75, 75, 118, 118, 118, 118, 125, 125, 125, 125, 132, 132, 132, 132, 142, 142, 142, 142, 159, 159, 159, 159, 168, 168, 168, 168, 172, 172, 172, 172, 217, 217, 217, 217, 235, 235, 235, 235, 243, 243, 243, 243, 295, 295, 295, 295, 297, 297, 297, 297, 329, 329, 329, 329, "…", 531, 531, 531, 531, 556, 556, 556, 556, 578, 578, 578, 578, 594, 594, 594, 594, 620, 620, 620, 620], "ζ = 1": [86, 86, 88, 88, 88, 89, 97, 97, 99, 99, 99, 101, 101, 101, 107, 118, 118, 118, 124, 124, 145, 154, 154, 154, 157, 157, 157, 166, 174, 174, 174, 178, 178, 178, "…", 577, 577, 577, 584, 584, 584, 601, 603, 603, 603, 622, 622, 622]}}, "density_of_states": {"bin_width_cm-1": 40, "percent_of_modes": [0, 2, 9, 12, 7, 7, 3, 8, 8, 10, 6, 5, 5, 7, 7, 4]}, "mean_frequency_cm-1": 328, "mean_frequency_by_element_cm-1": {"In": 175, "O": 429}, "debye_temperature_of_the_mean_frequency_K": 629, "widest_gap_cm-1": 30, "branch_groups": [{"branches": 48, "range_cm-1": [0, 260], "kinetic_energy_percent": {"In": 93}}, {"branches": 72, "range_cm-1": [290, 623], "kinetic_energy_percent": {"O": 95}}], "zero_point_energy_meV_per_atom": 60.9, "vibrational_free_energy_meV_per_atom": {"50 K": 61, "100 K": 59, "200 K": 50, "298 K": 33, "600 K": -58, "1000 K": -233}, "vibrational_entropy_J_per_K_mol_atoms": {"50 K": 1.2, "100 K": 4.9, "200 K": 13.2, "298 K": 20.4, "600 K": 35.8, "1000 K": 48.0}, "isochoric_heat_capacity_J_per_K_mol_atoms": {"50 K": 3.0, "100 K": 8.2, "200 K": 15.9, "298 K": 19.8, "600 K": 23.4, "1000 K": 24.4}, "isochoric_specific_heat_at_298_K_J_per_g_K": 0.357, "mean_on_site_force_constant_N_per_m": {"In": 260, "O": 187}, "rms_displacement_along_one_axis_at_298_K_Å": {"In": 0.064, "O": 0.074}, "rms_displacement_along_one_axis_at_0_K_Å": {"In": 0.032, "O": 0.053}}, "measured": ["The measured highest Raman-active phonon that isn't an LO mode is 636 cm⁻¹, at 10 K, by Raman spectroscopy, on a single crystal (Feldl et al., arXiv:2104.08092, 2021).", "A measured frequency includes anharmonicity, which a harmonic one leaves out, and a mode that the measurement doesn't see can lie higher.", "Measured: heat capacity 92 J/(mol K) (298.15 K).", "Measured: heat capacity 22.4 cal/(mol K) (single crystal, 273 to 373 K, mean over the temperature range).", "Measured: highest zone-centre phonon 636.2 cm⁻¹ (cubic bixbyite, single crystal, 10 K, Raman spectroscopy).", "Measured: standard entropy 104.2 J/(mol K) (298 K).", "Measured: standard entropy 104.2 J/(mol K), or 20.84 J/(K·mol of atoms) (298.15 K, evaluated compilation)."], "structure": {"cell": {"a": 10.158}, "sites": [["In", "8a", 0, 0, 0], ["In", "24d", 0.2839, 0, 0.25], ["O", "48e", 0.0954, 0.1401, 0.6321]], "relaxed_in": "r²SCAN", "starting_structure": "a measured one from the Crystallography Open Database"}, "ground_state": {"method": "r²SCAN", "program": "dft", "energy_above_hull_meV_per_atom": 0, "magnetic_order": "none"}, "notes_on_the_results": {"notes": ["The optical frequencies at Γ are without the shift of the longitudinal modes, which takes none above the highest.", "The zone's boundary is listed only where a wave doubles the cell. The softest mode there has 86% of its kinetic energy on In and 14% on O, and moves the atoms mostly across the wavevector. In moves furthest."]}, "run_times": {"this_property": ["r²SCAN single point (40 atoms, 4×4×4 k-mesh): 22 s on 4 vCPUs (AMD EPYC).", "r²SCAN single point, 48 runs: from 27 s (40 atoms, 4×4×4 k-mesh) to 4.4 min (80 atoms, 32 k-points) on 16 vCPUs, summing to 91 min.", "r²SCAN DFPT permittivity and Born charges with their ground state (40 atoms, 3×3×3 k-mesh, 6×6×6 k-mesh for the field's response in a reduced basis): 7.2 min on 16 vCPUs (Intel Xeon).", "phonopy, phonon spectrum and thermal properties from given force constants (40 atoms): 6 s on 4 vCPUs (AMD EPYC).", "phonopy, phonon density of states from given force constants (40 atoms): 3 s on 4 vCPUs (AMD EPYC).", "phonopy, phonon dispersion from given force constants (40 atoms): 2 s on 4 vCPUs (AMD EPYC).", "Together these used 26 vCPU-hours."]}}